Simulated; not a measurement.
{"formula": "Ba3CaIr2O9", "space_group": "P-3m1", "property": "surface energy and work function", "of": {"face": "(0 1 -1 2)", "termination": "half a plane of O, with BaIr at 0.46 Å beneath it as cut"}, "method": {"name": "r²SCAN on a slab", "program": "dft", "known_error": "In our r²SCAN tests on four faces of Fe and Ni, work functions were 0.25 to 1.0 eV too low, and Fe's mean surface energy matched measurement; other magnets' are untested."}, "notes": ["The slab was started in the crystal's magnetic order, and no other was tried at the face.", "The surface stress is rough: in our test on one face of a metal, it went from 0.8 to 1.9 N/m with the mesh and the thickness.", "The moments are sizes, for each element's outermost atoms, however deep those lie. Each is within a sphere whose radius is about 0.4 of its atom's shortest bond, so a change in that bond at the face changes the value by that alone.", "The cut leaves half of one plane on each side, and a face that ends in a whole plane can have very different values.", "The cut breaks 25.0 Ba–O (2.88 to 2.96 Å), 5.5 Ir–O (2.03 Å) and 2.8 Ca–O (2.24 Å) bonds per nm², for the two new faces together.", "The slab is bare and stoichiometric. A learned potential (PET-OMat) chose its cut and starting positions, from which r²SCAN relaxed it. A reconstruction may have been missed, and no other thickness was tried.", "The values leave out spin–orbit coupling.", "The remaining notes are on the crystal's structure and ground state.", "Without a U, r²SCAN can turn an insulating oxide or halide with moments into a metal.", "The magnetic orders were compared without spin–orbit coupling, which is strong on Ir, and can change which is lowest.", "r²SCAN can give a metal moments that are too large, or that the real one lacks, and can choose the wrong order."], "caution": "Some of these results are doubtful; see the notes after them.", "structure": {"cell": {"a": 5.826, "c": 7.165}, "sites": [["Ba", "1a", 0, 0, 0], ["Ba", "2d", "1/3", "2/3", 0.3349], ["Ca", "1b", 0, 0, 0.5], ["Ir", "2d", "1/3", "2/3", 0.8416], ["O", "3e", 0.5, 0, 0], ["O", "6i", 0.1787, 0.8213, 0.6861]], "relaxed_in": "r²SCAN", "starting_structure": "a calculated one from the Materials Project", "slab": {"atoms": 120, "thickness_A": 11.7, "surface_cell": {"a": 5.83, "b": 24.75, "gamma": 90.0}}}, "values": {"surface_energy_J_per_m2": 0.98, "work_function_eV": 3.88, "tensile_surface_stress_averaged_over_directions_N_per_m": 0.3, "outer_atoms_move_out_from_slab_middle_A": {"O": -0.22}, "moment_within_spheres_of_topmost_atoms_μB": {"Ir": 0.63}, "their_moment_within_spheres_in_the_crystal_μB": {"Ir": 0.8}}, "ground_state": {"method": "r²SCAN", "program": "dft", "energy_above_hull_meV_per_atom": 2, "magnetic_order": "antiferromagnetic", "kind_of_order_is_decided_in_this_method": false}, "notes_on_the_results": {"notes": ["Those differ slightly, which adds to the error of any difference between the runs, and can by itself fail a check.", "Relaxing moves O atoms by up to 1.1 Å, so the values are of a face that has rearranged, and may no longer end as it was cut.", "The remaining notes are on the crystal's structure and ground state.", "The magnetic order is undecided, since the lowest states are too close to rank with confidence.", "The Ir ions lie on a symmetry axis and, by a rough count from the net moment, may have their d level partly filled, and no run started from a Jahn–Teller distortion that alternates from ion to ion. So r²SCAN could have missed a gap that needs such a distortion, or an order of the orbitals or charges.", "Spin–orbit coupling takes the ground state's density of states at the Fermi level from 0.16 to 0.21 per eV per atom.", "By the formula's charges, its Ir has four 5d electrons, and in an octahedron spin–orbit coupling usually leaves such an ion with no moment (J = 0). So the real crystal may well have no moments on Ir, and no order of them. In our tests K₂OsBr₆ and Ba₂YIrO₆ kept their moments even with the coupling, though both are really non-magnetic (Warzanowski et al., doi:10.1103/PhysRevB.108.125120, 2023; and Hammerath et al., arXiv:1707.06027, 2017)."]}, "run_times": {"this_property": ["The learned potential PET-OMat, first guess at the structure, which DFT may not use (30 atoms): 12 s on 4 vCPUs (AMD EPYC).", "The learned potential PET-OMat, screening and relaxations of candidate slabs, 4 runs: from 87 s (at most 96 atoms, 1 face) to 7.6 min (at most 164 atoms, 6 faces) on 16 vCPUs, summing to 16 min.", "r²SCAN relaxation in a fixed cell (120 atoms, 14 k-points, spin-polarised, cell with vacuum, 9 steps): 9.3 min on 32 vCPUs (Intel Xeon).", "r²SCAN relaxation in a fixed cell, 5 runs (spin-polarised, cell with vacuum): from 3.7 min (60 atoms, 28 k-points, 6 steps) to 16 min (90 atoms, 21 k-points, 9 steps) on 16 vCPUs, summing to 45 min.", "r²SCAN single point, 10 runs (spin-polarised): from 21 s (30 atoms, 500 k-points) to 15 min (90 atoms, 40 k-points, cell with vacuum) on 16 vCPUs, summing to 58 min.", "r²SCAN relaxation in a fixed cell (30 atoms, 49 k-points, spin-polarised, cell with vacuum, 6 steps): 7.7 min on 16 vCPUs (Intel Xeon).", "r²SCAN single point (30 atoms, 100 k-points, spin-polarised, cell with vacuum): 6.9 min on 16 vCPUs (AMD EPYC).", "Together these used 41 vCPU-hours.", "These runs were for 7 cuts of its faces together."]}}